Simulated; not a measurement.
{"formula": "Bi2MgTe4", "space_group": "R-3m", "property": "large polarons", "method": {"name": "r²SCAN+rVV10, by Fröhlich's model and Feynman's solution of it, from the band masses, the Born charges and the vibrations at Γ, with the response to a field in r²SCAN", "program": "dft", "known_error": "In our tests on six simple semiconductors and halides, the electrons' coupling lay within 20% of the value that follows from measurements in five (listed by Devreese, arXiv:cond-mat/0004497) and was half of it in CuCl (whose measured phonon we took from memory), and holes, edges of d or f bands and compounds of Pb, Bi or Po weren't tested."}, "notes": ["Spin–orbit coupling is left out. Where an edge is made of the levels of Bi or Te, other than s levels, it can change that carrier's mass severalfold, and the other values change with the mass.", "Masses are in electron masses, at the polar phonons' energy from each band edge, and α is the Fröhlich coupling. The model leaves out short-range forces, which can trap a carrier whatever its α.", "Here k is in the reciprocal vectors of the cell that is given.", "The remaining notes are on the crystal's structure and ground state.", "The ground state's two gaps alone don't show whether spin–orbit coupling has inverted the bands.", "Without spin–orbit coupling, the gap in r²SCAN+rVV10 of a compound of Pb, Bi or Po can be far wider than the real one, as it is in PbTe and Bi₂Te₃.", "With spin–orbit coupling a gap in r²SCAN+rVV10 is usually too narrow, unless the bands are inverted, so it needn't be nearer the real one than the gap without."], "caution": "Some of these results are doubtful; see the notes after them.", "structure": {"cell": {"a": 4.337, "c": 42.497}, "sites": [["Bi", "6c", 0, 0, 0.2455], ["Mg", "3a", 0, 0, 0], ["Te", "6c", 0, 0, 0.1282], ["Te", "6c", 0, 0, 0.3714]], "relaxed_in": "r²SCAN+rVV10", "starting_structure": "a calculated one from the Alexandria database"}, "values": {"electron_frohlich_coupling": 0.664, "electron_polaron_binding_meV": 12, "electron_polaron_mass_m_e": 0.29, "hole_frohlich_coupling": 1.06, "hole_polaron_binding_meV": 19, "hole_polaron_mass_m_e": 0.81, "mean_longitudinal_polar_phonon_meV": 17}, "ground_state": {"method": "r²SCAN+rVV10", "program": "dft", "energy_above_hull_meV_per_atom": 12, "magnetic_order": "none"}, "notes_on_the_results": {"notes": ["ε∞ is 14.26 and ε₀ is 40.8, and 1/ε∞ − 1/ε₀, as a mean over directions, is 0.0437. The longitudinal polar modes that screen most lie between 9 and 28 meV. One mean stands for them only roughly.", "Electrons, at the zone-boundary point k = (0, 0.5, 1): the conductivity mass is 0.26, and α uses ⟨√m⟩² = 0.28. Summed over the polar modes, α is 0.66, and with a mean phonon of 17 meV the length √(ħ/2mω) is 28.1 Å. The polaron is bound by 11.5 meV, and its mass is 0.29. With the band's anisotropy, the coupling is taken to add to the polaron's mass as α = 0.74 would in a round band. By direction and band, the masses run from about 0.15 to 0.59 or more, so one mass stands for them only roughly. Another valley at a point near k = (0.24, 0.24, 0), 0.12 eV further from the gap, is left out.", "Holes, at Γ: the conductivity mass is 0.66, and α uses ⟨√m⟩² = 0.70. Summed over the polar modes, α is 1.06, and with a mean phonon of 17 meV the length √(ħ/2mω) is 17.7 Å. The polaron is bound by 18.5 meV, and its mass is 0.81.", "With so narrow a calculated gap, ε∞ and a light band's mass can be far off, and the polarons' values with them.", "Spin–orbit coupling more than halves the gap in r²SCAN+rVV10, so these values, which leave it out, may be far off."]}, "run_times": {"this_property": ["r²SCAN+rVV10 finite-difference Γ-point phonons with their ground state (7 atoms, 98 k-points): 38 s on 16 vCPUs (Intel Xeon).", "r²SCAN DFPT permittivity and Born charges with their ground state (7 atoms, 98 k-points, 392-point k-mesh for the density and further k-points of its own for the field's response): 53 s on 16 vCPUs (Intel Xeon).", "r²SCAN+rVV10 single point with band energies (7 atoms, 49 k-points, bands at 98 k-points): 7 s on 16 vCPUs (Intel Xeon).", "r²SCAN+rVV10 single point with band energies, 5 runs (7 atoms, 49 k-points): from 6 s (bands at 1 k-point) to 14 s (bands at 56 k-points) on 4 vCPUs (Intel Xeon), summing to 45 s.", "Together these used 29 vCPU-minutes."]}}